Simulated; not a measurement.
{"material": "amorphous Al₈₆Y₁₄ oxide", "family": "amorphous high-κ oxides", "design": {"base": "Al", "second": "Y", "second_percent": 14, "third": null, "third_percent": 0, "fourth": null, "fourth_percent": 0, "nitrogen": 0}, "nominal_atomic_percent": {"Al": 34.4, "O": 60.0, "Y": 5.6}, "method": "One cell of this glass, which learned potentials quenched from the melt and DFT then relaxed. One cell's values scatter about the glass's. Springs kept the hot anions from pairing. So fast a quench leaves more disorder than a real glass has, and the composition may really crystallise or unmix. VASP then calculated the cells in r²SCAN+rVV10 at one k-point, without spin. A cell counts as relaxed if no force is over 0.15 eV/Å. A learned potential proposes how the ions follow a strain or a field, and directions in which it slides are pinned. That can leave one cell's modulus a fifth too high. The moduli are Voigt's averages, an upper bound. Neighbours are counted within 1.32 times the cation's usual distance to its three nearest anions, and their means are over the cations. The mean bond length averages each kind of bond's median. The formation energy is from the elements' crystals and molecules, whose runs had their own cutoff and k-meshes, with no correction. The electrons' responses are plain r²SCAN's. The spectrum is of independent electrons on a finer mesh, with the empty bands raised by HSE06's shift. Tauc's line is fitted where α is 30,000 to 200,000 per cm, and no gap is given where it ends well below the cells' lowest transitions. The index is at 633 nm, from ε∞ in a finite field, with that spectrum's dispersion.", "check_against_measurements": {"summary": "Against measurements on dense films and bulk glasses of oxides and oxynitrides, this method's mean error, and its root-mean-square error in a change, were: density 1% low and 5% (45 cases); Young's modulus 18% low and 21% (29 cases); index 1% high and 3% (34 cases); dielectric constant κ 3% low and 37% (76 cases); Tauc gap 13% low and 23% (31 cases, and 1 with no value). Over amorphous materials of all sorts, they were 1% high and 2% for 50 bond lengths, and 1% high and 13% for 53 coordination numbers. No formation energy or thermal conductivity was compared.", "properties": {"density": {"bar": "met", "least_change_taken_as_resolved": "12%"}, "Young's modulus": {"bar": "missed, with an error in a change of 21% (23% among films), against a bar of 11% and 64% for predicting no change", "least_change_taken_as_resolved": "26%"}, "refractive index": {"bar": "missed, with an error in a change of 4.1% among films, against a bar of 3.5% and 19% for predicting no change", "least_change_taken_as_resolved": "7%"}, "dielectric constant κ": {"bar": "missed, with an error in a change of 37% (45% among films), against a bar of 15% and 90% for predicting no change", "least_change_taken_as_resolved": "57%"}, "Tauc gap": {"bar": "missed, with an error in a change of 23%, against a bar of 9% and 39% for predicting no change", "least_change_taken_as_resolved": "26%"}, "mean bond length": {"bar": "missed, with an error in a change of 2.7% among films, against a bar of 2% and 22% for predicting no change", "least_change_taken_as_resolved": "4%"}, "mean coordination number": {"bar": "missed, with an error in a change of 13% (15% among films), against a bar of 10% and 69% for predicting no change", "least_change_taken_as_resolved": "17%"}}}, "atoms_in_the_cell": {"Al": 34, "O": 60, "Y": 6}, "density_g_per_cm3": 3.588, "youngs_modulus_gpa": 129.571, "mean_coordination": 4.8, "mean_bond_length_angstrom": 1.911, "formation_energy_ev_per_atom": -3.316, "bulk_modulus_gpa": 115.245, "shear_modulus_gpa": 49.356, "failures": [], "structure_from_the_learned_potential": {"cubic_cell_side_angstrom": 10.379, "positions_angstrom": {"Al": [[9.516, 0.533, 7.382], [3.77, 0.957, 7.341], [2.526, 7.827, 3.194], [8.528, 9.853, 5.179], [3.325, 2.167, 4.762], [4.202, 4.895, 3.596], [8.771, 2.561, 4.031], [9.475, 10.124, 0.058], [1.332, 0.074, 5.033], [8.102, 7.534, 10.244], [1.916, 1.273, 10.055], [8.43, 3.305, 8.008], [0.86, 4.132, 0.122], [4.717, 6.91, 7.9], [0.907, 8.68, 8.25], [2.297, 0.412, 2.295], [9.659, 7.001, 5.812], [8.505, 2.933, 0.76], [2.76, 3.859, 8.491], [4.453, 9.747, 9.452], [0.834, 8.085, 1.091], [9.981, 6.093, 8.894], [6.175, 2.853, 2.591], [7.239, 6.517, 7.501], [6.96, 10.192, 1.172], [2.689, 6.708, 9.712], [6.243, 9.704, 6.917], [9.811, 0.827, 2.366], [6.069, 3.446, 5.525], [7.204, 5.575, 1.977], [0.111, 3.691, 6.572], [3.288, 3.309, 1.237], [3.279, 8.772, 5.964], [8.877, 8.039, 2.833]], "O": [[9.555, 4.249, 0.255], [3.026, 6.206, 3.781], [4.121, 7.256, 6.192], [10.352, 7.354, 7.5], [3.412, 0.873, 3.554], [10.185, 10.039, 8.759], [7.113, 3.859, 1.479], [3.844, 3.863, 10.054], [10.227, 10.271, 5.935], [1.515, 2.857, 9.442], [9.696, 2.242, 7.404], [2.934, 1.576, 1.097], [2.195, 9.055, 7.229], [2.124, 8.873, 4.637], [6.219, 7.98, 7.442], [1.737, 3.943, 7.029], [9.46, 2.698, 2.401], [2.823, 3.801, 4.397], [8.652, 0.775, 3.93], [5.708, 5.909, 2.897], [9.268, 8.309, 4.567], [6.998, 3.331, 6.988], [7.899, 9.272, 10.172], [2.41, 1.205, 5.987], [0.57, 0.703, 0.669], [6.778, 9.249, 5.153], [1.591, 8.161, 9.791], [8.47, 0.989, 0.939], [4.472, 8.377, 3.444], [4.199, 7.958, 9.255], [7.264, 8.87, 2.442], [8.615, 6.24, 2.801], [5.882, 5.556, 8.043], [1.229, 5.529, 9.507], [9.822, 9.247, 1.76], [7.948, 6.454, 5.926], [2.307, 9.079, 1.843], [5.311, 9.724, 0.594], [1.732, 4.054, 1.638], [3.3, 5.756, 8.204], [0.875, 7.129, 2.588], [3.021, 0.41, 9.002], [5.063, 2.073, 5.113], [6.249, 1.181, 2.216], [3.245, 6.535, 0.968], [6.834, 6.639, 0.642], [5.117, 4.91, 5.197], [7.69, 2.809, 9.493], [9.934, 3.458, 4.932], [9.512, 4.692, 7.721], [8.27, 6.582, 8.82], [7.926, 0.029, 6.896], [0.522, 5.904, 5.253], [9.811, 7.24, 0.17], [5.391, 0.262, 8.232], [4.517, 10.014, 6.105], [4.005, 2.726, 7.716], [7.137, 3.245, 4.079], [4.556, 3.55, 2.447], [0.894, 0.683, 3.391]], "Y": [[5.382, 10.367, 3.854], [5.977, 7.113, 4.762], [2.623, 5.542, 5.902], [0.433, 5.042, 3.205], [5.679, 3.546, 8.899], [4.981, 7.634, 1.363]]}}, "structure_relaxed_by_dft": {"cubic_cell_side_angstrom": 10.371, "positions_angstrom": {"Al": [[9.511, 0.539, 7.382], [3.773, 0.956, 7.323], [2.519, 7.826, 3.2], [8.523, 9.858, 5.18], [3.319, 2.166, 4.739], [4.189, 4.896, 3.574], [8.782, 2.582, 4.025], [9.458, 10.109, 0.059], [1.327, 0.078, 5.023], [8.082, 7.528, 10.233], [1.902, 1.261, 10.038], [8.438, 3.302, 8.006], [0.854, 4.127, 0.113], [4.714, 6.914, 7.9], [0.904, 8.674, 8.25], [2.291, 0.407, 2.285], [9.656, 6.997, 5.814], [8.495, 2.936, 0.757], [2.779, 3.838, 8.486], [4.442, 9.748, 9.442], [0.823, 8.07, 1.098], [9.962, 6.086, 8.9], [6.172, 2.86, 2.596], [7.23, 6.506, 7.498], [6.945, 10.199, 1.167], [2.679, 6.701, 9.707], [6.244, 9.697, 6.92], [9.795, 0.826, 2.363], [6.069, 3.447, 5.519], [7.18, 5.578, 1.969], [0.129, 3.7, 6.569], [3.306, 3.284, 1.223], [3.284, 8.766, 5.954], [8.835, 8.05, 2.843]], "O": [[9.541, 4.242, 0.216], [2.98, 6.182, 3.774], [4.133, 7.253, 6.189], [10.309, 7.367, 7.514], [3.41, 0.868, 3.54], [10.174, 10.033, 8.758], [7.102, 3.862, 1.474], [3.863, 3.841, 10.036], [10.221, 10.267, 5.934], [1.526, 2.854, 9.434], [9.708, 2.246, 7.399], [2.935, 1.556, 1.079], [2.197, 9.023, 7.224], [2.115, 8.873, 4.637], [6.222, 7.977, 7.459], [1.755, 3.933, 7.033], [9.455, 2.696, 2.387], [2.778, 3.794, 4.364], [8.648, 0.789, 3.932], [5.674, 5.902, 2.886], [9.258, 8.309, 4.575], [7.01, 3.325, 6.974], [7.879, 9.266, 10.17], [2.415, 1.2, 5.97], [0.566, 0.692, 0.674], [6.778, 9.238, 5.16], [1.587, 8.158, 9.792], [8.461, 0.991, 0.937], [4.448, 8.353, 3.457], [4.19, 7.961, 9.254], [7.23, 8.897, 2.457], [8.559, 6.273, 2.805], [5.863, 5.546, 8.016], [1.22, 5.536, 9.508], [9.798, 9.24, 1.775], [7.946, 6.449, 5.925], [2.3, 9.065, 1.843], [5.294, 9.733, 0.594], [1.753, 4.026, 1.611], [3.298, 5.757, 8.211], [0.877, 7.11, 2.589], [3.01, 0.411, 8.979], [5.059, 2.08, 5.086], [6.237, 1.194, 2.201], [3.242, 6.51, 0.968], [6.806, 6.651, 0.64], [5.094, 4.895, 5.179], [7.688, 2.785, 9.483], [9.964, 3.455, 4.925], [9.518, 4.689, 7.717], [8.243, 6.54, 8.833], [7.917, 0.045, 6.893], [0.551, 5.906, 5.3], [9.794, 7.252, 0.162], [5.387, 0.264, 8.228], [4.521, 10.008, 6.099], [4.021, 2.718, 7.69], [7.143, 3.258, 4.074], [4.551, 3.54, 2.449], [0.891, 0.689, 3.383]], "Y": [[5.387, 10.346, 3.84], [5.988, 7.102, 4.75], [2.657, 5.529, 5.92], [0.606, 5.009, 3.269], [5.69, 3.532, 8.887], [4.959, 7.639, 1.358]]}}, "run_times": ["melt and quench on the learned potential PET-MAD-S 1.6 (with VASP's single points, to correct its pressure), 6 runs (100 atoms): 3,550 to 8,076 s each on 4 vCPUs (AMD EPYC, Intel Xeon).", "r²SCAN+rVV10 relaxation in VASP, 6 runs (100 atoms): 163 to 367 s each on 16 vCPUs (AMD EPYC, Intel Xeon).", "r²SCAN response to a field in VASP, 4 runs (100 atoms): 595 to 1,745 s each on 16 vCPUs (AMD EPYC, Intel Xeon).", "r²SCAN+rVV10 force constants in VASP, 4 runs (100 atoms): 373 to 414 s each on 16 vCPUs (Intel Xeon).", "r²SCAN+rVV10 elastic constants in VASP, 6 runs (100 atoms): 603 to 1,161 s each on 16 vCPUs (AMD EPYC, Intel Xeon).", "HSE06 levels in VASP, 4 runs (100 atoms): 137 to 264 s each on 16 vCPUs (AMD EPYC).", "r²SCAN optical spectrum in VASP, 4 runs (100 atoms): 393 to 775 s each on 16 vCPUs (AMD EPYC, Intel Xeon)."]}